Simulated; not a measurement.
{"formula": "Bi2GeTe4", "space_group": "R-3m", "property": "core-level shift in X-ray photoemission", "of": {"line": "Te 3d", "reference": "NiTe₂, in space group 164"}, "method": {"name": "r²SCAN without spin–orbit coupling, with a core electron taken out of one atom in a supercell of 112 atoms, and the valence electrons relaxed (ΔSCF). Our own script subtracts the reference crystal's result", "program": "VASP 6.6.1, with our DFT code and pydefect 0.10.1 for a charged supercell's images", "known_error": "In our tests on 31 lines of mostly covalent crystals with a gap and no oxygen or halogen, it missed the measured shifts by 0.3 eV on average, usually too high, and by about 0.9 in diamond, AlN and ZnS, while in ionic oxides most shifts were about 1 eV too high."}, "notes": ["The hole leaves the supercell charged. The screening part includes a correction of +0.05 eV for its periodic images, with the electrons' permittivity of 22.0 to 33.1 that our DFT code gives in r²SCAN.", "Counted from the valence band's top, as the known error's measurements of such crystals are too, a shift tells as much of that top as of the atom's charge. Counted from the Fermi level, as most spectra are, the line would lie higher by up to that top's real distance from the conduction band. The top is r²SCAN's, whose error differs between kinds of state, so a small shift between two crystals with unlike tops may be the functional's.", "If the valence band's top is mainly of the p states of Te, spin–orbit coupling would raise it, and the shift with it, by tenths of an eV.", "The sites of Te are numbered as the structure lists them, and a value without a site is the mean over its atoms.", "A positive shift is a higher binding energy than the reference's. The initial-state part is from the level's depth in the ground state, and the screening part is positive where the hole is screened less well than in the reference. Satellites, vibrations and surfaces are left out.", "The level's depth is from the crystal's own cell, and the screening part from two runs of the supercell with the same settings, with the hole and without. There the hole's atom is a species of its own, and the others may have softer PAW files.", "The reference was calculated at its measured structure.", "The remaining notes are on the crystal's structure and ground state.", "Without spin–orbit coupling, the gap in r²SCAN+rVV10 of a compound of Pb, Bi or Po can be far wider than the real one, as it is in PbTe and Bi₂Te₃.", "With spin–orbit coupling a gap in r²SCAN+rVV10 is usually too narrow, so it needn't be nearer the real one than the gap without."], "values": {"binding_energy_from_the_valence_band_top_eV": 572.13, "binding_energy_shift_eV": -0.49, "initial_state_part_eV": -0.82, "screening_part_eV": 0.34, "binding_energy_from_the_valence_band_top_by_site_eV": {"Te1": 572.16, "Te2": 572.11}, "binding_energy_shift_by_site_eV": {"Te1": -0.46, "Te2": -0.51}, "initial_state_part_by_site_eV": {"Te1": -0.76, "Te2": -0.89}, "screening_part_by_site_eV": {"Te1": 0.3, "Te2": 0.37}, "counted_from": "the valence band's top", "reference_counted_from": "the Fermi level"}, "structure": {"cell": {"a": 4.335, "c": 41.922}, "sites": [["Bi", "6c", 0, 0, 0.4225], ["Ge", "3a", 0, 0, 0], ["Te", "6c", 0, 0, 0.1308], ["Te", "6c", 0, 0, 0.294]], "relaxed_in": "r²SCAN+rVV10", "starting_structure": "a calculated one from the Materials Project"}, "ground_state": {"method": "r²SCAN+rVV10", "program": "our DFT code", "energy_above_hull_meV_per_atom": 22, "magnetic_order": "none"}, "run_times": {"this_property": ["Our DFT code, r²SCAN DFPT permittivity and Born charges with their ground state (7 atoms, 128 k-points, 1,024-point k-mesh for the density and further k-points of its own for the field's response): 77 s on 16 vCPUs (AMD EPYC).", "pydefect, image-charge correction: 2 s on 4 vCPUs (Intel Xeon).", "Its runs, timed or not, include those on its reference."]}}